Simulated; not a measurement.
{"formula": "Y6NiTe2", "space_group": "P-62m", "property": "Bader charges", "method": {"name": "r²SCAN+rVV10, with Bader's analysis of the density", "program": "our DFT code", "known_error": "In our tests on over 100 crystals, our DFT code's and VASP's mean charges of an element differed by 0.01 e in the median, and by about 0.3 e at most, in perchlorates, where our DFT code's match a calculation with all the electrons."}, "notes": ["Sites are numbered by element in the order of the structure's list, and are given only where an element's atoms differ by 0.05 e or more.", "A Bader charge is not an oxidation state: in a salt it's usually smaller, and in an alloy it also counts how the atoms share the space.", "Our own script averages the atoms' charges, and gives any maximum of the density on a bond between two like atoms of a non-metal or metalloid to those atoms.", "The values leave out spin–orbit coupling."], "caution": "Some of these results are doubtful; see the notes after them.", "values": {"mean_charges_e": null}, "structure": {"cell": {"a": 8.362, "c": 3.929}, "sites": [["Y", "3f", 0.4036, 0, 0], ["Y", "3g", 0.763, 0, 0.5], ["Ni", "1a", 0, 0, 0], ["Te", "2d", "1/3", "2/3", 0.5]], "relaxed_in": "r²SCAN+rVV10", "starting_structure": "a calculated one from the Alexandria database"}, "ground_state": {"method": "r²SCAN+rVV10", "program": "our DFT code", "energy_above_hull_meV_per_atom": 16, "magnetic_order": "antiferromagnetic", "kind_of_order_is_decided_in_this_method": false}, "notes_on_the_results": {"notes": ["A run for this analysis departs from the ground state's: a moment differs by 0.42 μB. So one of the two isn't converged, or they are in different states. For that reason its figures, which follow, don't count as the crystal's values.", "Bader charges, in e, as each element's mean: Y +1.05, Ni −2.59 and Te −1.86.", "Where an element's atoms differ, their charges by site are: Y1 +0.98 and Y2 +1.12.", "The atoms' regions have mean volumes, in Å³, of: Y 21.4, Ni 31.5 and Te 39.1.", "The remaining notes are on the crystal's structure and ground state.", "The magnetic order is undecided, since the lowest states are too close to rank with confidence. DFT often gives a metal weak moments that the real one lacks, so this one's may not be real.", "In its magnetic order, a distortion strains the crystal by up to 0.3% and shifts atoms by up to 0.02 Å, which is averaged out in the structure that is given."]}, "run_times": {"this_property": ["Our DFT code, r²SCAN+rVV10 single point with Bader charges (18 atoms, 234 k-points, spin-polarised): 13 min on 16 vCPUs (AMD EPYC)."]}}